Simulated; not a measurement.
{"material": "amorphous Hf₆₆Al₂₀La₁₄ oxide", "family": "amorphous high-κ oxides", "design": {"base": "Hf", "second": "La", "second_percent": 14, "third": "Al", "third_percent": 20, "fourth": null, "fourth_percent": 0, "nitrogen": 0}, "nominal_atomic_percent": {"Al": 7.07, "Hf": 23.32, "La": 4.95, "O": 64.66}, "method": "One cell of this glass, which learned potentials quenched from the melt and DFT then relaxed. One cell's values scatter about the glass's. Springs kept the hot anions from pairing. So fast a quench leaves more disorder than a real glass has, and the composition may really crystallise or unmix. VASP then calculated the cells in r²SCAN+rVV10 at one k-point, without spin. A cell counts as relaxed if no force is over 0.15 eV/Å. A learned potential proposes how the ions follow a strain or a field, and directions in which it slides are pinned. That can leave one cell's modulus a fifth too high. The moduli are Voigt's averages, an upper bound. Neighbours are counted within 1.32 times the cation's usual distance to its three nearest anions, and their means are over the cations. The mean bond length averages each kind of bond's median. The formation energy is from the elements' crystals and molecules, whose runs had their own cutoff and k-meshes, with no correction. The electrons' responses are plain r²SCAN's. The spectrum is of independent electrons on a finer mesh, with the empty bands raised by HSE06's shift. Tauc's line is fitted where α is 30,000 to 200,000 per cm, and no gap is given where it ends well below the cells' lowest transitions. The index is at 633 nm, from ε∞ in a finite field, with that spectrum's dispersion.", "check_against_measurements": {"summary": "Against measurements on dense films and bulk glasses of oxides and oxynitrides, this method's mean error, and its root-mean-square error in a change, were: density 1% low and 5% (45 cases); Young's modulus 18% low and 21% (29 cases); index 1% high and 3% (34 cases); dielectric constant κ 3% low and 37% (76 cases); Tauc gap 13% low and 23% (31 cases, and 1 with no value). Over amorphous materials of all sorts, they were 1% high and 2% for 50 bond lengths, and 1% high and 13% for 53 coordination numbers. No formation energy or thermal conductivity was compared.", "properties": {"density": {"bar": "met", "least_change_taken_as_resolved": "12%"}, "Young's modulus": {"bar": "missed, with an error in a change of 21% (23% among films), against a bar of 11% and 64% for predicting no change", "least_change_taken_as_resolved": "26%"}, "refractive index": {"bar": "missed, with an error in a change of 4.1% among films, against a bar of 3.5% and 19% for predicting no change", "least_change_taken_as_resolved": "7%"}, "dielectric constant κ": {"bar": "missed, with an error in a change of 37% (45% among films), against a bar of 15% and 90% for predicting no change", "least_change_taken_as_resolved": "57%"}, "Tauc gap": {"bar": "missed, with an error in a change of 23%, against a bar of 9% and 39% for predicting no change", "least_change_taken_as_resolved": "26%"}, "mean bond length": {"bar": "missed, with an error in a change of 2.7% among films, against a bar of 2% and 22% for predicting no change", "least_change_taken_as_resolved": "4%"}, "mean coordination number": {"bar": "missed, with an error in a change of 13% (15% among films), against a bar of 10% and 69% for predicting no change", "least_change_taken_as_resolved": "17%"}}}, "atoms_in_the_cell": {"Al": 7, "Hf": 23, "La": 5, "O": 64}, "density_g_per_cm3": 8.046, "youngs_modulus_gpa": 160.137, "mean_coordination": 6.314, "mean_bond_length_angstrom": 2.141, "formation_energy_ev_per_atom": -3.668, "bulk_modulus_gpa": 131.55, "shear_modulus_gpa": 61.728, "failures": [], "structure_from_the_learned_potential": {"cubic_cell_side_angstrom": 10.76, "positions_angstrom": {"Al": [[0.481, 7.82, 7.522], [4.684, 10.495, 2.223], [9.874, 6.801, 2.275], [3.231, 7.564, 6.077], [1.203, 6.941, 4.199], [7.338, 0.375, 0.861], [7.691, 5.111, 0.441]], "Hf": [[5.306, 3.1, 2.178], [8.215, 1.807, 3.295], [7.201, 3.807, 5.767], [0.921, 4.811, 9.082], [3.947, 7.55, 2.607], [6.384, 0.806, 8.299], [5.935, 9.625, 5.169], [0.908, 1.379, 3.09], [8.582, 3.711, 8.64], [9.399, 10.508, 9.082], [8.996, 0.647, 6.006], [3.805, 1.447, 5.333], [10.33, 2.604, 0.304], [6.283, 8.411, 10.483], [4.066, 3.624, 8.168], [9.003, 7.489, 5.574], [1.189, 2.177, 7.373], [9.802, 9.619, 3.273], [4.469, 5.682, 10.65], [3.972, 4.67, 5.098], [9.469, 7.312, 9.627], [3.129, 1.777, 10.714], [10.677, 4.57, 5.056]], "La": [[6.005, 6.64, 7.477], [1.392, 9.0, 0.596], [6.811, 6.234, 3.282], [3.487, 9.875, 8.161], [2.006, 4.509, 2.206]], "O": [[5.473, 7.206, 1.205], [0.442, 4.112, 6.957], [4.031, 2.969, 3.832], [9.643, 9.426, 5.345], [0.476, 8.101, 3.033], [0.028, 9.06, 9.012], [5.48, 4.724, 9.055], [6.027, 9.962, 1.095], [6.108, 4.711, 1.123], [2.202, 2.73, 8.998], [4.336, 5.517, 3.216], [7.976, 10.457, 7.497], [2.026, 5.286, 4.645], [5.713, 9.836, 9.082], [4.872, 0.167, 3.944], [7.69, 4.945, 7.351], [5.961, 5.42, 5.309], [10.019, 0.753, 4.146], [10.294, 7.474, 0.686], [2.045, 8.402, 7.035], [8.347, 3.563, 10.605], [5.215, 0.368, 6.58], [8.94, 2.727, 5.192], [8.46, 10.682, 2.15], [7.131, 8.034, 5.774], [8.757, 5.443, 4.992], [10.366, 0.713, 10.473], [8.754, 7.795, 3.375], [2.32, 0.786, 4.238], [4.703, 1.896, 9.105], [3.824, 3.732, 0.769], [0.139, 5.71, 3.23], [1.525, 2.154, 1.237], [10.4, 2.902, 8.934], [6.836, 3.391, 3.692], [2.981, 5.067, 9.267], [5.261, 3.248, 6.395], [9.384, 7.609, 7.54], [2.862, 3.187, 6.374], [4.314, 1.321, 1.504], [8.578, 5.681, 1.797], [4.636, 8.557, 6.398], [2.814, 7.696, 4.362], [9.699, 2.486, 2.164], [0.767, 3.149, 4.01], [2.87, 6.564, 1.108], [7.666, 0.856, 9.943], [0.285, 6.869, 5.744], [7.43, 0.358, 4.722], [0.474, 10.433, 2.102], [2.644, 10.723, 10.192], [10.458, 0.769, 7.41], [4.811, 7.395, 9.474], [7.669, 2.285, 7.388], [7.484, 6.589, 10.137], [5.523, 8.373, 3.614], [8.26, 9.018, 10.043], [6.826, 1.822, 1.743], [0.829, 6.765, 8.895], [3.788, 5.983, 6.678], [2.527, 0.759, 6.875], [3.409, 9.336, 1.884], [0.625, 4.375, 0.24], [9.609, 5.349, 9.178]]}}, "structure_relaxed_by_dft": {"cubic_cell_side_angstrom": 10.746, "positions_angstrom": {"Al": [[0.478, 7.831, 7.541], [4.657, 10.504, 2.22], [9.877, 6.775, 2.265], [3.237, 7.511, 6.114], [1.211, 6.901, 4.214], [7.311, 0.404, 0.846], [7.674, 5.107, 0.403]], "Hf": [[5.286, 3.12, 2.187], [8.194, 1.806, 3.292], [7.186, 3.805, 5.768], [0.916, 4.818, 9.084], [3.964, 7.529, 2.635], [6.367, 0.836, 8.27], [5.94, 9.598, 5.177], [0.91, 1.343, 3.048], [8.593, 3.709, 8.607], [9.374, 10.514, 9.068], [9.025, 0.591, 5.965], [3.766, 1.408, 5.318], [10.303, 2.628, 0.318], [6.263, 8.427, 10.479], [4.044, 3.678, 8.135], [9.015, 7.456, 5.566], [1.181, 2.199, 7.368], [9.785, 9.585, 3.22], [4.461, 5.695, 10.643], [3.968, 4.647, 5.082], [9.432, 7.322, 9.62], [3.143, 1.797, 10.677], [10.631, 4.504, 5.021]], "La": [[6.028, 6.644, 7.481], [1.437, 8.923, 0.583], [6.831, 6.186, 3.272], [3.498, 9.868, 8.157], [2.012, 4.482, 2.21]], "O": [[5.478, 7.202, 1.216], [0.421, 4.125, 6.943], [4.018, 2.941, 3.84], [9.658, 9.398, 5.313], [0.493, 8.051, 3.038], [0.024, 9.074, 8.997], [5.477, 4.728, 9.054], [5.994, 9.984, 1.089], [6.108, 4.71, 1.113], [2.206, 2.778, 8.983], [4.349, 5.447, 3.175], [7.962, 10.473, 7.476], [2.022, 5.254, 4.632], [5.717, 9.831, 9.05], [4.877, 0.148, 3.942], [7.718, 4.97, 7.323], [5.941, 5.42, 5.315], [10.002, 0.73, 4.095], [10.248, 7.52, 0.698], [2.06, 8.366, 7.062], [8.333, 3.553, 10.569], [5.193, 0.361, 6.568], [8.954, 2.717, 5.188], [8.43, 10.67, 2.127], [7.154, 8.04, 5.791], [8.722, 5.422, 4.96], [10.32, 0.747, 10.459], [8.753, 7.76, 3.369], [2.318, 0.715, 4.194], [4.684, 1.919, 9.074], [3.818, 3.736, 0.75], [0.123, 5.667, 3.244], [1.519, 2.159, 1.215], [10.416, 2.917, 8.932], [6.82, 3.389, 3.703], [2.967, 5.105, 9.266], [5.239, 3.264, 6.383], [9.364, 7.615, 7.54], [2.84, 3.175, 6.351], [4.291, 1.345, 1.515], [8.588, 5.667, 1.75], [4.646, 8.514, 6.399], [2.839, 7.632, 4.396], [9.695, 2.492, 2.18], [0.797, 3.09, 4.019], [2.865, 6.576, 1.128], [7.633, 0.885, 9.914], [0.293, 6.86, 5.763], [7.425, 0.357, 4.718], [0.468, 10.386, 2.054], [2.67, 10.707, 10.192], [10.426, 0.793, 7.41], [4.791, 7.406, 9.474], [7.613, 2.327, 7.382], [7.453, 6.591, 10.093], [5.542, 8.324, 3.638], [8.227, 9.028, 10.027], [6.813, 1.847, 1.738], [0.802, 6.781, 8.925], [3.783, 5.92, 6.711], [2.505, 0.765, 6.872], [3.41, 9.31, 1.918], [0.622, 4.396, 0.256], [9.583, 5.354, 9.193]]}}, "run_times": ["melt and quench on the learned potential PET-MAD-S 1.6 (with VASP's single points, to correct its pressure), 6 runs (99 to 102 atoms): 3,931 to 10,403 s each on 4 vCPUs (AMD EPYC, Intel Xeon).", "r²SCAN+rVV10 relaxation in VASP, 6 runs (99 to 102 atoms): 362 to 1,245 s each on 16 vCPUs (AMD EPYC, Intel Xeon).", "r²SCAN response to a field in VASP, 4 runs (99 to 102 atoms): 2,077 to 2,662 s each on 16 vCPUs (AMD EPYC, Intel Xeon).", "r²SCAN+rVV10 force constants in VASP, 4 runs (99 to 102 atoms): 774 to 1,088 s each on 16 vCPUs (AMD EPYC, Intel Xeon).", "r²SCAN+rVV10 elastic constants in VASP, 6 runs (99 to 102 atoms): 927 to 2,725 s each on 16 vCPUs (AMD EPYC, Intel Xeon).", "HSE06 levels in VASP, 4 runs (99 to 102 atoms): 178 to 327 s each on 16 vCPUs (AMD EPYC, Intel Xeon).", "r²SCAN optical spectrum in VASP, 4 runs (99 to 102 atoms): 744 to 1,043 s each on 16 vCPUs (AMD EPYC, Intel Xeon)."]}